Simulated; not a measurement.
{"formula": "RbBa2PaS5", "space_group": "Immm", "property": "effective masses", "method": {"name": "r²SCAN+rVV10 without spin–orbit coupling or phonons, as the bare bands' conductivity masses, averaged over each edge's carriers at 300 K", "program": "The DFT code and BoltzTraP2 26.3.1"}, "notes": ["A carrier's mass is the harmonic mean over directions.", "The distance to the next band is the least at one k-point, among the states within 0.1 eV of the edge.", "In reality an actinide's 5f bands are much changed by spin–orbit coupling and by correlation, which are left out, so the figures for any edge that is made of them are only a rough guide.", "Coordinates of k are in the reciprocal axes of the conventional cell.", "The remaining notes are on the crystal's structure and ground state.", "Few compounds of Pa have been made, so a missing competing phase is likelier than usual.", "The gap in r²SCAN+rVV10 is typically 20 to 30% too narrow, by our tests.", "With spin–orbit coupling a gap in r²SCAN+rVV10 is usually too narrow, so it needn't be nearer the real one than the gap without."], "caution": "Some of these results are doubtful; see the notes after them.", "values": {"electron_mass_mₑ": 4.5, "electron_masses_by_direction_mₑ": {"along a": 2.0, "along c": 9.4, "along b": 14}, "electron_density_of_states_mass_mₑ": 7.6, "effective_density_of_conduction_states_at_300_K_per_cm3": 5.3e+20, "conduction_bottom_at": "near k = (0.39, 0, 0)", "distance_to_the_next_conduction_band_eV": 0.01, "hole_mass_mₑ": 1.5, "hole_masses_by_direction_mₑ": {"along b": 0.56, "along a": 9.1, "along c": 11}, "hole_density_of_states_mass_mₑ": 4.0, "effective_density_of_valence_states_at_300_K_per_cm3": 2e+20, "valence_top_at": "zone-boundary point k = (0, 0, 1)", "distance_to_the_next_valence_band_eV": 0.35}, "structure": {"cell": {"a": 5.177, "b": 7.603, "c": 14.829}, "sites": [["Rb", "2a", 0, 0, 0], ["Ba", "4j", 0.5, 0, 0.2876], ["Pa", "2c", 0.5, 0.5, 0], ["S", "2d", 0.5, 0, 0.5], ["S", "8l", 0, 0.2329, 0.3686]], "relaxed_in": "r²SCAN+rVV10", "starting_structure": "a calculated one from the Alexandria database"}, "ground_state": {"method": "r²SCAN+rVV10", "program": "dft", "energy_above_hull_meV_per_atom": 17, "magnetic_order": "none"}, "notes_on_the_results": {"on_the_method": {"known_error": "We have no test on bands as narrow as its electrons', whose masses depend strongly on the functional, and whose real carriers often hop as small polarons."}}, "run_times": {"this_property": ["r²SCAN+rVV10 single point with band energies, 3 runs (9 atoms, 45 k-points): from 12 s (bands at 2 k-points) to 26 s (bands at 42 k-points) on 4 vCPUs (Intel Xeon), summing to 51 s.", "r²SCAN+rVV10 single point with band energies, 4 runs (9 atoms, 45 k-points): from 6 s (bands at 242 k-points) to 22 s (bands at 320 k-points) on 16 vCPUs, summing to 45 s.", "BoltzTraP2, band interpolation and Boltzmann transport (9 atoms, 7 bands, 502 irreducible k-points): 15 s on 4 vCPUs (Intel Xeon).", "Together these used 16 vCPU-minutes."]}}